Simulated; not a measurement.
{"formula": "MgHf2Pd3", "space_group": "P4/mmm", "property": "electric field gradients and quadrupole couplings", "method": {"name": "r²SCAN", "program": "our DFT code", "known_error": "In our tests on 74 crystals, 83 quadrupole couplings of various elements lay typically 10% from the measured ones, and within 25% four times in five, though small ones can be far off."}, "notes": ["The gradients are for atoms at rest. Vzz is the tensor's principal value of largest size. A coupling is the size of eQVzz/h, for the isotope's tabulated quadrupole moment Q (Stone, IAEA, INDC(NDS)-0833, 2021). A site's number counts its element's sites in the structure's order.", "Spin–orbit coupling is left out, which can move the gradients at and beside Hf. In our tests it moved some heavy elements' by next to nothing, and Bi's in Bi₂Se₃ by over half."], "caution": "Some of these results are doubtful; see the notes after them.", "structure": {"cell": {"a": 3.269, "c": 9.897}, "sites": [["Mg", "1a", 0, 0, 0], ["Hf", "2g", 0, 0, 0.3266], ["Pd", "1d", 0.5, 0.5, 0.5], ["Pd", "2h", 0.5, 0.5, 0.1682]], "relaxed_in": "r²SCAN", "starting_structure": "a calculated one from the Alexandria database"}, "values": {"sites": {"Mg": {"Vzz_1e21_V_per_m2": -0.24, "asymmetry": 0.0, "Vzz_axis": "along c", "isotope": "25Mg", "quadrupole_coupling_size_MHz": 1.18, "highest_NQR_line_MHz": 0.353}, "Hf": {"Vzz_1e21_V_per_m2": 0.29, "asymmetry": 0.0, "isotope": "177Hf", "quadrupole_coupling_size_MHz": 23.4, "highest_NQR_line_MHz": 5.0}, "Pd1": {"Vzz_1e21_V_per_m2": -0.18, "asymmetry": 0.0, "isotope": "105Pd", "quadrupole_coupling_size_MHz": 2.84, "highest_NQR_line_MHz": 0.851}, "Pd2": {"Vzz_1e21_V_per_m2": -1.35, "asymmetry": 0.0, "isotope": "105Pd", "quadrupole_coupling_size_MHz": 21.5, "highest_NQR_line_MHz": 6.45}}}, "ground_state": {"method": "r²SCAN", "program": "our DFT code", "energy_above_hull_meV_per_atom": 40, "magnetic_order": "none"}, "notes_on_the_results": {"notes": ["The gradient at Pd1 and Pd2 is what is left of large parts that cancel. In our repeats of gradients over 0.3 × 10²¹ V/m² that passed our other checks, our DFT code's and VASP's sizes differed by over a quarter at 3 of 36 sites of Pd and 12 of 55 of Pt.", "At Hf, Pd1 and Pd2, a coarser mesh of k-points may change the gradient by up to a quarter, or by 0.04 × 10²¹ V/m² where it is small."]}, "run_times": {"this_property": ["Our DFT code, r²SCAN single point with electric field gradients (6 atoms, 3,888 k-points): 17 s on 16 vCPUs (AMD EPYC).", "Our DFT code, r²SCAN single point with electric field gradients (6 atoms, 1,800 k-points): 17 s on 4 vCPUs (AMD EPYC).", "Together these used 5.7 vCPU-minutes."]}}